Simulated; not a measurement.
{"formula": "Sr2NpO2N2", "space_group": "I4/mmm", "property": "effective masses", "method": {"name": "r²SCAN without spin–orbit coupling or phonons, as the bare bands' conductivity masses, averaged over each edge's carriers at 300 K", "program": "The DFT code and BoltzTraP2 26.3.1", "known_error": "We have no test on magnets or on f bands, whose masses depend strongly on the functional."}, "notes": ["A carrier's mass is the harmonic mean over directions.", "The distance to the next band is the least at one k-point, among the states within 0.1 eV of the edge.", "The moments are held in their order, which a real crystal may have lost at 300 K. Another order, even of nearly the same energy, can halve or double a heavy mass.", "Values are capped at 50 mₑ. A heavier mass is only rough, and the interpolation's noise can make it far too light.", "In reality an actinide's 5f bands are much changed by spin–orbit coupling and by correlation, which are left out, so the figures for any edge that is made of them are only a rough guide.", "The remaining notes are on the crystal's structure and ground state.", "A partly filled 5f shell has several states in r²SCAN, and a calculation can end in one that is up to 0.1 eV per atom above the lowest, with another gap and another ranking of the magnetic orders.", "The ground state's moments on neptunium are the spins alone, without the orbital moments that spin–orbit coupling brings. The real moments on neptunium, and their order, may be quite different, or they may vanish.", "r²SCAN puts the filled 5f levels of neptunium too high and the empty ones too low, so the real gap may be much wider than r²SCAN's.", "With spin–orbit coupling a gap in r²SCAN is usually too narrow, so it needn't be nearer the real one than the gap without.", "r²SCAN can choose the wrong magnetic order, or give one to a crystal that really has none."], "values": {"electron_mass_mₑ": 1.6, "electron_masses_by_direction_mₑ": {"in the ab plane": 1.1, "along c": "over 50"}, "electron_density_of_states_mass_mₑ": 4.8, "effective_density_of_conduction_states_at_300_K_per_cm3": 2.7e+20, "distance_to_the_next_conduction_band_of_its_spin_eV": 0.0, "hole_mass_mₑ": 0.46, "hole_masses_by_direction_mₑ": {"in the ab plane": 0.31, "along c": "over 50"}, "hole_density_of_states_mass_mₑ": 1.6, "effective_density_of_valence_states_at_300_K_per_cm3": 4.9e+19, "distance_to_the_next_valence_band_of_its_spin_eV": 0.37}, "structure": {"cell": {"a": 4.176, "c": 13.008}, "sites": [["Sr", "4e", 0, 0, 0.3533], ["Np", "2a", 0, 0, 0], ["O", "4e", 0, 0, 0.1669], ["N", "4c", 0, 0.5, 0]], "relaxed_in": "r²SCAN", "starting_structure": "a calculated one from the Alexandria database"}, "ground_state": {"method": "r²SCAN", "program": "dft", "energy_above_hull_meV_per_atom": 2, "magnetic_order": "antiferromagnetic"}, "notes_on_the_results": {"notes": ["Electrons: 1.07 mₑ in the ab plane and 210 along c, with a harmonic mean of 1.60. Their density-of-states mass, with all bands and valleys, is 4.82 mₑ. At the edge's own wavevector, the next band of its spin lies 0.01 eV higher. Among the states within 0.1 eV of the edge, that vertical distance falls to zero.", "Holes: 0.31 mₑ in the ab plane and over 43000 along c, with a harmonic mean of 0.46. Their density-of-states mass, with all bands and valleys, is 1.57 mₑ. At the edge's own wavevector, the next band of its spin lies 0.51 eV lower. Among the states within 0.1 eV of the edge, that vertical distance falls to about 0.37 eV.", "The magnetic cell is twice as large as the crystal's primitive cell. That folds the bands, so the next band can be the same one, brought from another wavevector."]}, "run_times": {"this_property": ["r²SCAN single point with band energies, 7 runs (14 atoms, 200 k-points, spin-polarised): from 27 s (bands at 254 k-points) to 54 s (bands at 262 k-points) on 16 vCPUs, summing to 4.2 min.", "BoltzTraP2, band interpolation and Boltzmann transport (14 atoms, 18 bands, 805 irreducible k-points): 39 s on 4 vCPUs (AMD EPYC).", "Together these used 71 vCPU-minutes."]}}